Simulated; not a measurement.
{"formula": "La4PtAg2In", "space_group": "R-3m", "property": "orbital make-up of the electronic states", "method": {"name": "r²SCAN, with Löwdin's projections of the states", "program": "our DFT code", "known_error": "In our tests on 61 crystals, our DFT code and VASP agreed within 0.05 eV on a centre and 1 point on a share nine times in ten, but another choice of orbitals often changes a share by 10 to 60% of itself, and typically moves a centre by 0.1 eV, or by 0.3 for an early metal's d and 0.7 for a metal's p."}, "notes": ["Our DFT code projects the states on free atoms' orbitals, made orthogonal by Löwdin's method, and our own script averages over energy, so counts and shares are approximate.", "A shell's centre is the mean energy of the middle 80% of its filled states, over all its element's atoms, and its marks are the means around their 10% and 90% points. Its count includes its share of the bonds, so a formally empty shell has one too.", "Energies are from the Fermi level, and states are counted down to −12 eV, or −17 for La 5d, In 5s and In 5p. A shell may have gaps between its marks, so its centre is a mean and needn't be a level. Weight in a distant band can pull a mark far out, and the centre too.", "Densities of states are of both spins, and are converged to about 5%, except beside narrow peaks and in dips. Those at the Fermi level are averaged over about 0.1 eV, so beside a steep edge they take in its tail.", "The rest of the states lies in shells that aren't named, such as most elements' outer s, or in no orbital, as between the atoms. Most metals' empty p shells aren't projected on, so their neighbours' counts and shares take in part of that weight.", "The d shell of La is wide enough to take in part of the neighbours' states, so its weight in the filled states and at the Fermi level can be too high.", "The f shell of La is empty in the free atom, so its count is mixed in from other states, and its weight in the filled states and at the Fermi level depends much on the projection.", "These states are calculated without spin–orbit coupling, which would split In 5p and Pt 5d."], "values": {"filled_shells": {"La 5d": {"electrons_per_atom": 2.2, "centre_eV": -2.03, "lower_mark_eV": -4.8, "upper_mark_eV": -0.3}, "La 4f": {"electrons_per_atom": 0.2, "centre_eV": -1.7, "lower_mark_eV": -4.5, "upper_mark_eV": -0.1}, "Pt 5d": {"electrons_per_atom": 8.9, "centre_eV": -3.5, "lower_mark_eV": -3.8, "upper_mark_eV": -2.8}, "Ag 4d": {"electrons_per_atom": 9.7, "centre_eV": -5.09, "lower_mark_eV": -5.2, "upper_mark_eV": -4.8}, "In 5s": {"electrons_per_atom": 1.2, "centre_eV": -5.37, "lower_mark_eV": -6.1, "upper_mark_eV": -3.4}, "In 5p": {"electrons_per_atom": 2.2, "centre_eV": -1.38, "lower_mark_eV": -3.6, "upper_mark_eV": -0.4}}, "states_at_the_fermi_level_per_eV_per_atom": 0.72, "mean_states_per_eV_per_atom_in_ranges_from_the_fermi_level": {"−1.5 to 0 eV": 0.68, "−0.3 to 0 eV": 0.61, "0 to 0.3 eV": 0.93, "0 to 1.5 eV": 1.17}, "shares_at_the_fermi_level_percent": {"La 5d": 64, "La 4f": 8, "In 5p": 6, "Pt 5d": 3, "Ag 4d": 2, "In 5s": 1, "the rest": 16}, "states_at_the_fermi_level_per_eV_per_atom_of_its_element": {"La 5d": 0.92, "La 4f": 0.12, "Pt 5d": 0.17, "Ag 4d": 0.058, "In 5s": 0.034, "In 5p": 0.36}}, "structure": {"cell": {"a": 5.393, "c": 26.204}, "sites": [["La", "6c", 0, 0, 0.1137], ["La", "6c", 0, 0, 0.3678], ["Pt", "3a", 0, 0, 0], ["Ag", "6c", 0, 0, 0.2369], ["In", "3b", 0, 0, 0.5]], "relaxed_in": "r²SCAN", "starting_structure": "a calculated one from the Alexandria database"}, "ground_state": {"method": "r²SCAN", "program": "our DFT code", "energy_above_hull_meV_per_atom": 17, "magnetic_order": "none"}, "notes_on_the_results": {"notes": ["Within 1.5 eV of the Fermi level the density of states, per eV and atom and averaged over about 0.1 eV, is highest (2.34) at the upper end of that range. Within 1.5 eV of the Fermi level it is lowest (0.44) at the lower end of that range."]}, "run_times": {"this_property": ["Our DFT code, r²SCAN single point with density of states (8 atoms, 8×8×8 k-mesh, 14×14×14 k-mesh for the density of states): 36 s on 16 vCPUs (AMD EPYC)."]}}